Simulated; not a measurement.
{"formula": "Cs2Ac2PuO6", "space_group": "C2/m", "property": "effective masses", "method": {"name": "r²SCAN without spin–orbit coupling or phonons, as the bare bands' conductivity masses, averaged over each edge's carriers at 300 K", "program": "The DFT code and BoltzTraP2 26.3.1"}, "notes": ["A carrier's mass is the harmonic mean over directions.", "The distance to the next band is the least at one k-point, among the states within 0.1 eV of the edge.", "A density-of-states mass is that of one band with both spins which would hold as many carriers.", "The moments are held in their order, which a real crystal may have lost at 300 K. Another order, even of nearly the same energy, can halve or double a heavy mass.", "Values are capped at 50 mₑ. A heavier mass is only rough, and the interpolation's noise can make it far too light.", "In reality an actinide's 5f bands are much changed by spin–orbit coupling and by correlation, which are left out, so the figures for any edge that is made of them are only a rough guide.", "Coordinates of k are in the reciprocal axes of the conventional cell.", "The remaining notes are on the crystal's structure and ground state.", "A partly filled 5f shell has several states in r²SCAN, and a calculation can end in one that is up to 0.1 eV per atom above the lowest, with another gap and another ranking of the magnetic orders.", "r²SCAN puts the filled 5f levels of plutonium too high and the empty ones too low, so the real gap may be much wider than r²SCAN's, as it was by 1.5 to 2 eV in our tests of three dioxides.", "With spin–orbit coupling a gap in r²SCAN is usually too narrow, so it needn't be nearer the real one than the gap without.", "r²SCAN can choose the wrong magnetic order, or give one to a crystal that really has none."], "caution": "Some of these results are doubtful; see the notes after them.", "values": {"electron_mass_mₑ": 6.4, "electron_masses_by_direction_mₑ": {"along a": 4.7, "along b": 4.9, "normal to the ab plane": 20}, "electron_density_of_states_mass_mₑ": 4.3, "effective_density_of_conduction_states_at_300_K_per_cm3": 2.2e+20, "conduction_bottom_at": "zone-boundary point k = (0, 1, 0)", "distance_to_the_next_conduction_band_of_its_spin_eV": 0.08, "distance_to_the_conduction_bottom_of_the_other_spin_eV": 0.81, "hole_mass_mₑ": 32, "hole_masses_by_direction_mₑ": {"along b": 21, "at 16° from [10−1]": 32, "at 10° from [101]": "over 50"}, "hole_density_of_states_mass_mₑ": 19, "effective_density_of_valence_states_at_300_K_per_cm3": 2e+21, "valence_top_at": "zone-boundary point k = (0, 1, 0)", "distance_to_the_next_valence_band_of_its_spin_eV": 0.0, "distance_to_the_valence_top_of_the_other_spin_eV": 1.51}, "structure": {"cell": {"a": 6.557, "b": 11.245, "c": 7.274, "beta": 105.8}, "sites": [["Cs", "4g", 0, 0.1652, 0], ["Ac", "4h", 0, 0.3345, 0.5], ["Pu", "2c", 0, 0, 0.5], ["O", "4i", 0.2413, 0, 0.3378], ["O", "8j", 0.1981, 0.1574, 0.6574]], "relaxed_in": "r²SCAN", "starting_structure": "a calculated one from the Alexandria database"}, "ground_state": {"method": "r²SCAN", "program": "dft", "energy_above_hull_meV_per_atom": 50, "magnetic_order": "ferromagnetic", "kind_of_order_is_decided_in_this_method": false}, "notes_on_the_results": {"notes": ["Holes, whose edge lies at the zone-boundary point k = (0, 1, 0): 20.7 mₑ along b, 32.0 at 16° from [10−1] and 68 at 10° from [101], with a harmonic mean of 31.8. Their density-of-states mass, that of one band with both spins which would hold as many carriers as all their valleys do, is 18.7 mₑ. Two bands of one spin meet at the edge, to within 5 meV. The other spin's edge lies about 1.51 eV lower.", "The gap of these bands, 1.35 eV, is well under HSE06's, 3.21, so their edges may be other states than the real ones, or have other shapes.", "The remaining notes are on the crystal's structure and ground state.", "The ground state's moments on plutonium are the spins alone, without the orbital moments that spin–orbit coupling brings. The real moments on plutonium, and their order, may be quite different, or they may vanish.", "The magnetic order is undecided, since the lowest states are too close to rank with confidence."], "on_the_method": {"known_error": "We have no test on magnets or on bands as narrow as its electrons' and holes', whose masses depend strongly on the functional, and whose real carriers often hop as small polarons."}}, "run_times": {"this_property": ["r²SCAN single point with band energies, 5 runs (11 atoms, 192 k-points, spin-polarised): from 89 s (bands at 1 k-point) to 5.1 min (bands at 320 k-points) on 16 vCPUs (Intel Xeon), summing to 16 min.", "BoltzTraP2, band interpolation and Boltzmann transport (11 atoms, 6 bands, 197 irreducible k-points): 4 s on 4 vCPUs (AMD EPYC).", "Together these used 4.1 vCPU-hours."]}}